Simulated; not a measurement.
{"formula": "KNiIrF6", "space_group": "Imma", "property": "orbital make-up of the electronic states", "method": {"name": "r²SCAN+U (U = 2.4 eV on Ni), with Löwdin's projections of the states", "program": "our DFT code", "known_error": "In our tests on eleven compounds of Cr to Ni, VASP's U, which acts on other orbitals than our DFT code's, gave the d states 1 to 9 points more of the valence edge, in one made the lowest empty state another band's, and moved the d states' centre up by up to 0.4 eV and the anion's p down by up to 0.6 in the five where those were compared, while another choice of orbitals often changes a share by 10 to 60% of itself."}, "notes": ["Our DFT code projects the states on free atoms' orbitals, made orthogonal by Löwdin's method, and our own script averages over energy, so counts and shares are approximate.", "A shell's centre is the mean energy of the middle 80% of its filled states, over all its element's atoms, and its marks are the means around their 10% and 90% points. Its count includes its share of the bonds, so a formally empty shell has one too.", "What a shell has below the lowest energy that is counted, as in the 2s bands of N, O and F, is left out, so its count can be short.", "Energies are from the valence-band top, and states are counted down to −12 eV, or −17 for K 3p. A shell may have gaps between its marks, so its centre is a mean and needn't be a level. Weight in a distant band can pull a mark far out, and the centre too.", "The U lowers the filled states of the shell that it acts on and raises the empty ones, so these figures depend on its size.", "The shares of the highest filled and the lowest empty state are means over any states that are degenerate with them. Those within 0.3 eV can differ, since a flatter band nearby can outweigh that state.", "The rest of the states lies in shells that aren't named, such as most elements' outer s, or in no orbital, as between the atoms. Most metals' empty p shells aren't projected on, so their neighbours' counts and shares take in part of that weight.", "These states are calculated without spin–orbit coupling, which would split Ir 5d.", "The remaining notes are on the crystal's structure and ground state.", "In our tests on five chlorides and bromides, the gap in r²SCAN with a U was up to 1.5 eV too narrow. We have tested no fluoride, whose gap may be several eV too narrow.", "With spin–orbit coupling a gap in r²SCAN+U is usually too narrow, so it needn't be nearer the real one than the gap without.", "r²SCAN+U can choose the wrong magnetic order, or give one to a crystal that really has none."], "values": {"filled_shells": {"K 3p": {"electrons_per_atom": 6.0, "centre_eV": -13.17, "lower_mark_eV": -13.2, "upper_mark_eV": -13.1}, "Ni 3d": {"electrons_per_atom": 8.1, "centre_eV": -3.09, "lower_mark_eV": -6.2, "upper_mark_eV": -1.7}, "Ir 5d": {"electrons_per_atom": 6.9, "centre_eV": -1.93, "lower_mark_eV": -7.2, "upper_mark_eV": -0.1}, "F 2p": {"electrons_per_atom": 5.6, "centre_eV": -5.14, "lower_mark_eV": -7.2, "upper_mark_eV": -2.9}}, "shares_within_0.3_eV_of_the_valence_band_top_percent": {"Ir 5d": 76, "F 2p": 21, "Ni 3d": 1, "the rest": 2}, "shares_within_0.3_eV_of_the_conduction_band_bottom_percent": {"Ir 5d": 70, "F 2p": 20, "the rest": 10}, "shares_of_the_highest_filled_state_percent": {"Ir 5d": 75, "F 2p": 25, "the rest": 1}, "shares_of_the_lowest_empty_state_percent": {"Ir 5d": 70, "F 2p": 18, "the rest": 12}}, "structure": {"cell": {"a": 7.109, "b": 7.284, "c": 10.345}, "sites": [["K", "4e", 0, 0.25, 0.6672], ["Ni", "4a", 0, 0, 0], ["Ir", "4c", 0.25, 0.25, 0.25], ["F", "4e", 0, 0.25, 0.341], ["F", "4e", 0, 0.25, 0.9336], ["F", "16j", 0.2057, 0.0375, 0.1309]], "relaxed_in": "r²SCAN+U (U = 2.4 eV on Ni)", "starting_structure": "a calculated one from the Alexandria database"}, "ground_state": {"method": "r²SCAN+U", "program": "our DFT code", "energy_above_hull_meV_per_atom": 61, "magnetic_order": "antiferromagnetic"}, "notes_on_the_results": {"notes": ["The highest energy at which K 3p holds most of the states is −13.10 eV, and the next band begins 4.35 eV above that."]}, "run_times": {"this_property": ["Our DFT code, r²SCAN+U single point with density of states (18 atoms, 5×5×5 k-mesh, 11×11×11 k-mesh for the density of states, spin-polarised): 2.8 min on 16 vCPUs (Intel Xeon)."]}}